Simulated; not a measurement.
{"formula": "C4H24B2MgN4", "space_group": "P2_12_12", "property": "Bader charges", "method": {"name": "r²SCAN+rVV10, with Bader's analysis of the density", "program": "our DFT code", "known_error": "In our tests on over 100 crystals, our DFT code's and VASP's mean charges of an element differed by 0.01 e in the median, and by about 0.3 e at most, in perchlorates, where our DFT code's match a calculation with all the electrons."}, "notes": ["Sites are numbered by element in the order of the structure's list, and are given only where an element's atoms differ by 0.05 e or more.", "A Bader charge is not an oxidation state: in a salt it's usually smaller, and in an alloy it also counts how the atoms share the space.", "Our own script averages the atoms' charges, and gives any maximum of the density on a bond between two like atoms of a non-metal or metalloid to those atoms.", "The remaining notes are on the crystal's structure and ground state.", "In a crystal of molecules, the gap in r²SCAN+rVV10 was typically 35 to 45% narrower than by G₀W₀ in our tests."], "structure": {"cell": {"a": 8.363, "b": 9.002, "c": 6.974}, "sites": [["N", "4c", 0.146, 0.1224, 0.3225], ["N", "4c", 0.137, 0.7969, 0.1299], ["H", "4c", 0.0123, 0.389, 0.7533], ["H", "4c", 0.0671, 0.9058, 0.6748], ["H", "4c", 0.1019, 0.0628, 0.8695], ["H", "4c", 0.1181, 0.5102, 0.9577], ["H", "4c", 0.1313, 0.3403, 0.4478], ["H", "4c", 0.127, 0.0805, 0.4565], ["H", "4c", 0.1171, 0.7315, 0.0127], ["H", "4c", 0.1488, 0.3338, 0.1956], ["H", "4c", 0.1265, 0.5978, 0.2973], ["H", "4c", 0.1403, 0.7664, 0.4271], ["H", "4c", 0.2433, 0.3177, 0.8651], ["H", "4c", 0.2343, 0.6142, 0.7033], ["Mg", "2a", 0, 0, 0.1197], ["B", "2a", 0, 0, 0.77], ["B", "2b", 0, 0.5, 0.8551], ["C", "4c", 0.094, 0.2796, 0.3193], ["C", "4c", 0.0866, 0.7136, 0.3016]], "relaxed_in": "r²SCAN+rVV10", "starting_structure": "a measured one from the Crystallography Open Database"}, "values": {"mean_charges_e": {"N": -1.23, "H": -0.07, "Mg": 1.72, "B": 1.78, "C": 0.33}, "charges_of_unlike_sites_e": {"H1": -0.64, "H2": -0.64, "H3": -0.68, "H4": -0.65, "H5": 0.02, "H6": 0.41, "H7": 0.41, "H8": 0.04, "H9": 0.03, "H10": 0.02, "H11": 0.42, "H12": 0.42}, "mean_basin_volumes_Å3": {"N": 14.1, "H": 6.8, "Mg": 5.2, "B": 3.8, "C": 7.7}}, "ground_state": {"method": "r²SCAN+rVV10", "program": "our DFT code", "energy_above_hull_meV_per_atom": 162, "magnetic_order": "none"}, "notes_on_the_results": {"notes": ["The remaining notes are on the crystal's structure and ground state.", "Its volume ends 11% smaller than in the measured structure from which it began. The calculation leaves out thermal and zero-point expansion."]}, "run_times": {"this_property": ["Our DFT code, r²SCAN+rVV10 single point with Bader charges (70 atoms, 72 k-points): 26 s on 16 vCPUs (Intel Xeon)."]}}